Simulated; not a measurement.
{"formula": "NaCu2NbS4", "space_group": "Ama2", "property": "band gap under pressure", "method": {"name": "r²SCAN, from cells of slightly less and more volume with the shape and atoms relaxed, at 0 K", "program": "dft", "known_error": "In our tests of r²SCAN on nine mostly stiff crystals without moments, the gap's dE/d ln V was on average 1.0 eV from the measured one and its dE/dP 7 meV per GPa, though a soft crystal's error per GPa can be many times that."}, "notes": ["The remaining notes are on the crystal's structure and ground state.", "r²SCAN puts Cu's and Ag's filled d levels too high, so such a compound's gap is typically 0.6 to 1.1 eV too narrow, and can close."], "caution": "Some of these results are doubtful; see the notes after them.", "values": {"gap_slope_with_pressure_meV_per_GPa": -80.4, "gap_slope_with_log_volume_eV": 0.87, "least_direct_gap_slope_with_log_volume_eV": 0.67, "hydrostatic_bulk_modulus_GPa": 10.8}, "structure": {"cell": {"a": 7.526, "b": 18.361, "c": 5.542}, "sites": [["Na", "4b", 0.25, 0.171, 0], ["Cu", "4a", 0, 0, 0.0813], ["Cu", "4b", 0.25, 0.3971, 0.0673], ["Nb", "4b", 0.25, 0.3896, 0.5653], ["S", "4b", 0.25, 0.2936, 0.3066], ["S", "4b", 0.25, 0.4958, 0.3324], ["S", "8c", 0.0045, 0.3962, 0.8142]], "relaxed_in": "r²SCAN", "starting_structure": "a calculated one from the Materials Project"}, "ground_state": {"method": "r²SCAN", "program": "dft", "energy_above_hull_meV_per_atom": 24, "band_gap_eV": 1.92, "magnetic_order": "none"}, "notes_on_the_results": {"notes": ["With 2% less and more volume (steps of 0.02 in ln V), and the shape and atoms relaxed, the pressure changes by +0.24 and −0.19 GPa, which is a bulk modulus of 10.8 GPa. Each 1% of volume changes a by 0.23%, b by 0.63% and c by 0.15%.", "The r²SCAN gap changes by −17 meV when squeezed and by +18 meV when stretched, so dE/d ln V is 0.87 eV and dE/dP is −80.4 meV per GPa.", "The least direct gap changes by −13 meV when squeezed and by +13 meV when stretched, so its dE/d ln V is 0.67 eV and its dE/dP is −61.5 meV per GPa.", "Its elastic constants didn't settle whether the structure is mechanically stable, and these results are for it with its symmetry kept.", "A slope of under 1 eV in the volume is within the method's error, so even its sign is unsure."]}, "run_times": {"this_property": ["r²SCAN relaxation in a fixed cell, 8 runs (16 atoms, 135 k-points): from 21 s to 61 s (both of those: 5 steps) on 16 vCPUs, summing to 5.6 min.", "r²SCAN single point with band energies, 3 runs (16 atoms, 24 k-points, bands at 20 k-points): 42 to 45 s each on 4 vCPUs (Intel Xeon), summing to 2.2 min.", "Together these used 98 vCPU-minutes."]}}